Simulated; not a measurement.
{"formula": "AuU(PO4)2", "space_group": "C2/m", "property": "refractive index and optical absorption", "method": {"name": "r²SCAN+U by independent particles, moved to HSE06's gap, without excitons, local fields, phonons or spin–orbit coupling", "program": "dft", "known_error": "We have no test on magnets, and in our tests on 54 other crystals with direct gaps over 1.2 eV, it missed the refractive index measured below the gap by 3% on average."}, "notes": ["Spin–orbit coupling, which is left out, splits a partly filled f shell, and may change the gap and this spectrum markedly.", "The onsets share the error of HSE06's gap. We have no test on such magnets, and in our tests on four magnetic dioxides of actinides HSE06 missed the measured gap by 0.3 eV on average.", "The remaining notes are on the crystal's structure and ground state.", "The ground state's moments on uranium are the spins alone, without the orbital moments that spin–orbit coupling brings. The real moments on uranium, and their order, may be quite different, or they may vanish.", "In our tests on UO₂, CeO₂ and CeF₃, the gap in r²SCAN+U was about 1 to 3 eV too narrow (against the measured gaps in Chen and Kaltsoyannis, J. Phys. Chem. C 126, 11426, 2022; Lukens et al., Chemical Science, 2023; and Itoh et al., Journal of Luminescence, 2009).", "With spin–orbit coupling a gap in r²SCAN+U is usually too narrow, so it needn't be nearer the real one than the gap without.", "r²SCAN+U can choose the wrong magnetic order, or give one to a crystal that really has none."], "caution": "The crystal's structure or ground state is in some doubt; see the notes after the results.", "structure": {"cell": {"a": 9.405, "b": 5.584, "c": 8.459, "beta": 105.36}, "sites": [["Au", "2a", 0, 0, 0], ["U", "2c", 0, 0, 0.5], ["P", "4i", 0.2936, 0, 0.287], ["O", "4i", 0.1853, 0, 0.3972], ["O", "4i", 0.2176, 0, 0.107], ["O", "8j", 0.106, 0.2772, 0.6657]], "relaxed_in": "r²SCAN+U (U = 1 eV on uranium)", "starting_structure": "a calculated one from the Alexandria database"}, "values": {"refractive_index_at_long_wavelengths": 1.78, "electronic_permittivity": 3.16, "refractive_index_at_589_nm": 1.87, "refractive_index_at_589_nm_by_polarisation": {"at 36° from c": 1.8, "along b": 1.85, "at 51° from a": 1.96}, "birefringence_at_long_wavelengths": 0.086, "birefringence_at_589_nm": 0.16, "abbe_number": null, "onset_of_direct_absorption_at_1_per_μm_eV": 2.62, "onset_above_band_gap_eV": 0.09, "onset_of_direct_absorption_at_10_per_μm_eV": 2.83, "direct_absorption_at_589_nm_per_μm": 0, "efficiency_of_an_ideal_solar_cell_0.5_μm_thick_by_direct_absorption_percent": 10.1}, "ground_state": {"method": "r²SCAN+U", "program": "dft", "energy_above_hull_meV_per_atom": 39, "magnetic_order": "antiferromagnetic", "kind_of_order_is_decided_in_this_method": false}, "notes_on_the_results": {"notes": ["Every transition is moved up by 1.01 eV, which makes the least direct gap 2.53 eV, as in HSE06. That is also its band gap.", "The transition across r²SCAN+U's least direct gap is forbidden or nearly so: its Kane energy 2|p|²/m is under 0.01 eV. No transition at that point up to 3.0 eV higher has a mean Kane energy of 1 eV.", "Some polarisation reaches 1 per μm at 2.56 eV, and at 2.69 eV all of them do, a spread of 0.13 eV. The first polarisation lies at 54° from c and the last at 34° from a, 88° apart.", "Up to 10 eV, the mean ε₂, smoothed by 0.1 eV, has 5 peaks, of which the lowest in energy and the most prominent are 2.0 at 2.9 eV, 0.84 at 3.6 eV, 2.1 at 4.8 eV and 3.0 at 9.7 eV.", "The mean index rises by 0.1854 from 656 to 486 nm, for an Abbe number of 4.7, which doesn't count, since the crystal absorbs at or near those wavelengths.", "Sunlight (AM1.5G) offers 5.8 mA/cm² above the band gap of 2.53 eV, of which a film 500 nm thick on a mirror, with no reflection at its front, absorbs 4.9. With only the radiative loss of a perfect absorber with that gap, a film's efficiency would be 10.1%.", "In a magnet one shift for all transitions is crude, and those within an ion's own shell, which colour many such crystals, are missing. Local fields, which are strong in a molecule or a molecular ion, would lower the index most along its bonds, and can halve the birefringence. With uranium, spin–orbit coupling could lower the edge by anything from almost nothing to about 1.2 eV, and no value from this spectrum is corrected for that. If p, d or f levels of Au and uranium form a band edge, spin–orbit coupling mixes them, which can brighten a weak or forbidden transition, though not one that parity forbids, and can shrink the spread between polarisations. r²SCAN+U misplaces the f levels of uranium, so the transitions from or to them are unreliable.", "The remaining notes are on the crystal's structure and ground state.", "The magnetic order is undecided, since the lowest states are too close to rank with confidence.", "The gap depends on the order: in r²SCAN+U and on the same k-points, another state, with a net moment of 1.0 μB per formula unit, has a gap that is 0.08 eV narrower."]}, "run_times": {"this_property": ["HSE06 single point, 2 runs (24 atoms, 16 k-points, spin-polarised): 6.1 to 6.4 min each on 16 vCPUs (Intel Xeon).", "PBEsol+U single point, 2 runs (24 atoms, 8 k-points, spin-polarised): 25 to 40 s each on 4 vCPUs (Intel Xeon).", "PBEsol+U search for the lowest filling of the orbitals (24 atoms, 8 k-points, spin-polarised, light settings): 2.1 min on 4 vCPUs (Intel Xeon).", "r²SCAN+U single point with independent-particle optics, 2 runs (24 atoms, 96 k-points, spin-polarised): 1.7 min (1 k-point for the optics, 61 empty bands) and 33 min (109 empty bands, k·p interpolation between the k-points) on 16 vCPUs (Intel Xeon).", "Together these used 13 vCPU-hours."]}}